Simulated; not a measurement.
{"formula": "YCuTe2", "space_group": "P3m1", "property": "point defect", "of": {"defect": "I on Te's site", "site": ["Te", "1b", "1/3", "2/3", 0.7523]}, "method": {"name": "HSE06 supercell at one k-point, with the atoms held where r²SCAN+rVV10 left them after a search in PBEsol, and corrected for its size", "program": "VASP 6.6.1, with our DFT code for the band gap and the permittivities, and pydefect 0.10.1 for the correction"}, "notes": ["Charges from +1 to −1 were calculated, in a supercell of 48 atoms whose images lie 11.0 Å apart. There, at one mean-value k-point, away from Γ, VASP relaxed eleven defect structures with PBEsol, and then, with r²SCAN+rVV10, the best at each charge that the defect held. A relaxation stops, often at its first step in the second functional, once it is predicted to gain under 4 meV more in the first or 8 meV in the second, and that gain is counted. One that runs out of steps may have up to 50 meV left. The size correction (after Kumagai and Oba) uses a static permittivity of 13.5 to 18.2 by axis. Of two sites it is on the one that is lowest at a charge of +1, by 0.73 eV in PBEsol. Its other charges were started only there, and on another site its levels may differ.", "Only the nearest neighbours are listed, so longer bonds may be left out.", "A shallow level's depth isn't the hybrid's own, since the model takes its mass and permittivity from the study in r²SCAN.", "The remaining notes are on the crystal's structure and ground state.", "r²SCAN+rVV10 puts Cu's and Ag's filled d levels too high, so such a compound's gap is typically 0.6 to 1.1 eV too narrow, and can close.", "With spin–orbit coupling a gap in r²SCAN+rVV10 is usually too narrow, so it needn't be nearer the real one than the gap without."], "caution": "Some of these results are doubtful; see the notes after them.", "values": {"host_band_gap_eV": 1.13, "stable_charges": [1, 0], "transition_levels": [{"charges": "+1/0", "above_valence_band_eV": 1.1, "below_conduction_band_eV": 0.03, "kind": "shallow donor"}]}, "structure": {"cell": {"a": 4.323, "c": 6.856}, "sites": [["Y", "1a", 0, 0, 0], ["Cu", "1b", "1/3", "2/3", 0.3732], ["Te", "1b", "1/3", "2/3", 0.7523], ["Te", "1c", "2/3", "1/3", 0.2771]], "relaxed_in": "r²SCAN+rVV10", "starting_structure": "a calculated one from the Open Quantum Materials Database"}, "ground_state": {"method": "r²SCAN+rVV10", "program": "our DFT code", "energy_above_hull_meV_per_atom": 29, "magnetic_order": "none"}, "notes_on_the_results": {"notes": ["VASP then ran HSE06 on two of the defect's structures and on the perfect cell, with the atoms held. Those are the states that were stable in r²SCAN or might become so, and the hybrid hasn't tested any other charge. The valence-band top is the perfect cell's highest level, moved by r²SCAN's step from its k-point to the true top, and the gap of 1.1 eV is HSE06's by our DFT code. These values leave out spin–orbit coupling, which narrows the ground state's gap by 0.23 eV.", "As the Fermi level rises through the gap, the defect's charge goes from +1 to 0. (+1/0) is shallow: no deeper state of its electron was found, and a hydrogen-like model with a calculated band mass of 0.52 free-electron masses binds it by roughly 0.026 eV. No negative state was found to be stable in the gap.", "Counting from the valence-band top, the study from r²SCAN+rVV10's energies, in the same gap, has (+1/0) shallow, about 0.026 eV from the conduction-band bottom by a hydrogen-like model.", "At a charge of +1, it has 1 Cu at 2.87 Å and 3 Y at 3.13 to 3.16 Å, where Te had 1 Cu at 2.60 Å and 3 Y at 3.02 Å.", "At a charge of −1 the extra electrons spread widely from each of the search's usual starting structures that settled in PBEsol, whose conduction band lies too low. So four distorted starting structures were relaxed again at a k-point where that band lies 0.08 eV higher. None gave a settled structure with those electrons localised in the gap. A DX centre isn't ruled out.", "The remaining notes are on the crystal's structure and ground state.", "Another structure of this formula, one from the Materials Project in space group P2/m, lies 7 meV per atom below the crystal."], "on_the_method": {"known_error": "Twenty donors' levels were 0.13 eV from measured ones on average, but the eight deeper than 0.1 eV were 0.3 off and the worst 1.2."}}, "run_times": {"this_property": ["Our DFT code, r²SCAN single point, 2 runs (4 atoms): 6 s (108 k-points) and 9 s (450 k-points) on 4 vCPUs (AMD EPYC).", "Our DFT code, r²SCAN single point with band energies, 3 runs (4 atoms, 243 k-points): from 10 s (bands at 12 k-points) to 15 s (bands at 142 k-points) on 4 vCPUs (AMD EPYC), summing to 36 s.", "Our DFT code, HSE06 single point with band energies (4 atoms, 196 k-points, bands at 3 k-points): 43 s on 16 vCPUs (AMD EPYC).", "Our DFT code, HSE06 single point (4 atoms, 196 k-points): 27 s on 16 vCPUs (AMD EPYC).", "Our DFT code, r²SCAN single point with band energies (4 atoms, 240 k-points, bands at 4 k-points): 5 s on 4 vCPUs (AMD EPYC).", "Our DFT code, r²SCAN DFPT Γ-point phonons, permittivity and Born charges with their ground state (4 atoms, 196 k-points, 700-point k-mesh for the density and further k-points of its own for the field's response): 81 s on 4 vCPUs (AMD EPYC).", "pydefect, finite-size charge corrections, 11 runs: 2 s each on 4 vCPUs (Intel Xeon), summing to 22 s.", "Its runs, timed or not, include those on the perfect crystal, and the semilocal search for the defect's structures."]}}